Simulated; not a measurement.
{"formula": "BaMgNiGa2", "space_group": "P4/mmm", "property": "plasma frequency and Fermi velocity", "method": {"name": "r²SCAN", "program": "The DFT code and BoltzTraP2 26.3.1", "known_error": "In our tests on 28 metals, its plasma frequencies missed the measured ones by 13% in the median and were mostly too high, most of all in the magnets Fe and FeSn, at 1.7 and 2.6 times the measured."}, "notes": ["BoltzTraP2 interpolated the bands from 1144 irreducible k-points. The sums over the Fermi surface are at 300 K, without spin–orbit coupling. The plasma frequency is Drude's, unscreened. All electrons are taken to have one mean free path λ, which isn't calculated. Correlations that make electrons heavier are left out."], "values": {"plasma_frequency_eV": 2.78, "rms_fermi_velocity_1e5_m_per_s": 4.27, "resistivity_times_mean_free_path_1e-16_ohm_m2": 29.9, "lowest_plasma_frequency_eV": 2.6, "highest_plasma_frequency_eV": 2.87, "resistivity_times_mean_free_path_along_best_axis_1e-16_ohm_m2": 27.4, "resistivity_times_mean_free_path_along_worst_axis_1e-16_ohm_m2": 36.5}, "structure": {"cell": {"a": 4.714, "c": 4.917}, "sites": [["Ba", "1a", 0, 0, 0], ["Mg", "1c", 0.5, 0.5, 0], ["Ni", "1d", 0.5, 0.5, 0.5], ["Ga", "2e", 0, 0.5, 0.5]], "relaxed_in": "r²SCAN", "starting_structure": "a calculated one from the Alexandria database"}, "ground_state": {"method": "r²SCAN", "program": "dft", "energy_above_hull_meV_per_atom": 128, "magnetic_order": "none"}, "notes_on_the_results": {"notes": ["The plasma frequency is 2.87 eV in the ab plane and 2.60 along c, with a root mean square of 2.78. On their own k-mesh, these sums have 0.36 states per eV and atom at the Fermi level.", "The resistivity times λ is 27.4 × 10⁻¹⁶ Ω m² in the ab plane and 36.5 along c, with a harmonic mean of 29.9."]}, "run_times": {"this_property": ["r²SCAN single point with band energies, 5 runs (5 atoms, 392 k-points): from 11 s (bands at 75 k-points) to 23 s (bands at 320 k-points) on 4 vCPUs (Intel Xeon), summing to 88 s.", "r²SCAN single point with band energies, 2 runs (5 atoms, 392 k-points): 16 s (bands at 448 k-points) and 18 s (bands at 1,144 k-points) on 16 vCPUs (Intel Xeon).", "BoltzTraP2, band interpolation and Boltzmann transport, 4 runs (5 atoms, 3 bands): from 5 s (75 irreducible k-points) to 9 s (1,144 irreducible k-points) on 4 vCPUs (AMD EPYC), summing to 24 s.", "Together these used 17 vCPU-minutes."]}}